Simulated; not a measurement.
{"formula": "Mg5Ag6Al", "space_group": "Immm", "property": "plasma frequency and Fermi velocity", "method": {"name": "r²SCAN", "program": "The DFT code and BoltzTraP2 26.3.1", "known_error": "In our tests on 28 metals, its plasma frequencies missed the measured ones by 13% in the median and were mostly too high, most of all in the magnets Fe and FeSn, at 1.7 and 2.6 times the measured."}, "notes": ["BoltzTraP2 interpolated the bands from 3112 irreducible k-points. The sums over the Fermi surface are at 300 K, without spin–orbit coupling. The plasma frequency is Drude's, unscreened. All electrons are taken to have one mean free path λ, which isn't calculated. Correlations that make electrons heavier are left out."], "values": {"plasma_frequency_eV": 7.29, "rms_fermi_velocity_1e5_m_per_s": 12.1, "resistivity_times_mean_free_path_1e-16_ohm_m2": 11.6, "lowest_plasma_frequency_eV": 7.03, "highest_plasma_frequency_eV": 7.49, "resistivity_times_mean_free_path_along_best_axis_1e-16_ohm_m2": 10.9, "resistivity_times_mean_free_path_along_worst_axis_1e-16_ohm_m2": 12.6}, "structure": {"cell": {"a": 4.611, "b": 6.65, "c": 13.796}, "sites": [["Mg", "2a", 0, 0, 0], ["Mg", "4i", 0, 0, 0.328], ["Mg", "4j", 0.5, 0, 0.165], ["Ag", "4h", 0, 0.235, 0.5], ["Ag", "8l", 0, 0.2578, 0.1617], ["Al", "2d", 0.5, 0, 0.5]], "relaxed_in": "r²SCAN", "starting_structure": "a calculated one from the Alexandria database"}, "ground_state": {"method": "r²SCAN", "program": "dft", "energy_above_hull_meV_per_atom": 0, "magnetic_order": "none"}, "notes_on_the_results": {"notes": ["The plasma frequency is 7.49 eV along a, 7.34 along b and 7.03 along c, with a root mean square of 7.29. On their own k-mesh, these sums have 0.24 states per eV and atom at the Fermi level.", "The resistivity times λ is 10.9 × 10⁻¹⁶ Ω m² along a, 11.5 along b and 12.6 along c, with a harmonic mean of 11.6."]}, "run_times": {"this_property": ["r²SCAN single point with band energies, 13 runs (12 atoms, 192 k-points): from 10 s (bands at 66 k-points) to 29 s (bands at 778 k-points) on 16 vCPUs (AMD EPYC), summing to 4.6 min.", "BoltzTraP2, band interpolation and Boltzmann transport, 5 runs (12 atoms, 8 bands): from 14 s (66 irreducible k-points) to 69 s (3,112 irreducible k-points) on 4 vCPUs (AMD EPYC), summing to 2.2 min.", "Together these used 82 vCPU-minutes."]}}